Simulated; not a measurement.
{"formula": "C12H22O4Pb", "space_group": "P-1", "property": "band gap", "method": {"name": "HSE06, without phonons or spin–orbit coupling, but for the values that name the coupling", "program": "dft", "known_error": "In our tests on 56 compounds of Tl, Pb or Bi, HSE06 without spin–orbit coupling missed the measured gap by 0.5 eV on average, and was usually too wide."}, "notes": ["The change that spin–orbit coupling makes to the gap is from HSE06 made self-consistent with it.", "In our tests on 16 gaps under 4 eV, HSE06 with the coupling was 0.2 eV narrower than measured on average, and it can be 1 eV narrower in an ionic crystal.", "Coordinates of k are in the reciprocal axes of the conventional cell."], "values": {"band_gap_eV": 5.58, "gap_type": "indirect", "valence_top_at": "zone-boundary point k = (0.5, 0.5, 0)", "conduction_bottom_at": "zone-boundary point k = (0, 0, 0.5)", "least_direct_gap_eV": 5.75, "least_direct_gap_at": "zone-boundary point k = (0, 0.5, 0.5)", "band_gap_with_spin_orbit_eV": 5.26, "least_direct_gap_with_spin_orbit_eV": 5.32}, "structure": {"cell": {"a": 4.591, "b": 7.131, "c": 20.38, "alpha": 86.55, "beta": 85.18, "gamma": 89.7}, "sites": [["Pb", "2i", 0.2207, 0.2521, 0.4647], ["H", "2i", 0.05, 0.4367, 0.2256], ["H", "2i", 0.0311, 0.3067, -0.0074], ["H", "2i", 0.111, 0.4504, 0.099], ["H", "2i", 0.1867, 0.8708, 0.9638], ["H", "2i", 0.1269, 0.6909, 0.301], ["H", "2i", 0.1873, 0.208, 0.2261], ["H", "2i", 0.1577, 0.7205, 0.1744], ["H", "2i", 0.2302, 0.8895, 0.8371], ["H", "2i", 0.2343, 0.2175, 0.0999], ["H", "2i", 0.2808, 0.9114, 0.7123], ["H", "2i", 0.2473, 0.9256, 0.2993], ["H", "2i", 0.3073, 0.6355, 0.9659], ["H", "2i", 0.2421, 0.1537, 0.8908], ["H", "2i", 0.2935, 0.9493, 0.1742], ["H", "2i", 0.2844, 0.1714, 0.7651], ["H", "2i", 0.3611, 0.6588, 0.8387], ["H", "2i", 0.3376, 0.1679, 0.6369], ["H", "2i", 0.4228, 0.6867, 0.7127], ["H", "2i", 0.4436, 0.8158, 0.0666], ["H", "2i", 0.3946, 0.379, 0.8929], ["H", "2i", 0.4306, 0.4094, 0.6392], ["H", "2i", 0.4222, 0.4, 0.7645], ["C", "2i", 0.0155, 0.7107, 0.7749], ["C", "2i", 0.0366, 0.3043, 0.0994], ["C", "2i", 0.0864, 0.736, 0.6494], ["C", "2i", 0.1141, 0.7252, 0.963], ["C", "2i", 0.16, 0.7425, 0.8378], ["C", "2i", 0.216, 0.7635, 0.7135], ["C", "2i", 0.2774, 0.7514, 0.4224], ["C", "2i", 0.3221, 0.7794, 0.2991], ["C", "2i", 0.3602, 0.8015, 0.1737], ["C", "2i", 0.4485, 0.2302, 0.8894], ["C", "2i", 0.4816, 0.7331, 0.3611], ["C", "2i", 0.5121, 0.7481, 0.2358], ["O", "2i", 0.1721, 0.9099, 0.4348], ["O", "2i", 0.1705, 0.3269, 0.3495], ["O", "2i", 0.2106, 0.6066, 0.4602], ["O", "2i", 0.2324, 0.7796, 0.5949]], "relaxed_in": "r²SCAN+rVV10", "starting_structure": "a measured one from the Crystallography Open Database"}, "ground_state": {"method": "r²SCAN+rVV10", "program": "dft", "energy_above_hull_meV_per_atom": 56, "band_gap_eV": 4.62, "band_gap_with_spin_orbit_eV": 4.35, "magnetic_order": "none"}, "run_times": {"this_property": ["HSE06 single point with band energies, 2 runs (78 atoms): 31 s (8 k-points, bands at 4 k-points) and 40 s (12 k-points, bands at 7 k-points) on 32 vCPUs (AMD EPYC).", "HSE06+SOC single point with band energies (78 atoms, 8 k-points, bands at 4 k-points): 3.6 min on 32 vCPUs (AMD EPYC).", "Together these used 2.6 vCPU-hours."]}}